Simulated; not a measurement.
{"series": "A free film of a compound in the phase polar orthorhombic (Pca2₁) with (110) faces, 8 layers of cations thick, at its crystal's own lattice, with 3 × (HF taken up) on each face of the cell", "what_changes": "the compound", "about": "These values are gathered from the members' own records, and the series may have further members that aren't given here. A pair of members is compared in the methods that have both. The methods disagree on it if two put it in opposite orders, each by more than any stated margin, and it's otherwise too close to tell if one is within that margin. Signs are counted likewise. A percentage is null where the mean size is within the margin. Agreement between methods doesn't show that they're right.", "quantities": [{"quantity": "the mean surface energy of its two faces, against free HF at 0 K, in J/m²", "methods_and_checks": ["Single points, in VASP unless another code is named, on r²SCAN+rVV10 structures that the learned potential PET-MAD searched, at 0 K with static nuclei. One-shot HSE06 is HSE06's energy and levels on r²SCAN+rVV10's orbitals, without self-consistency. It hasn't been checked against measurements. A search with twice the effort, from another seed, found a lower form, by over 0.02 J/m², in 3 of 34 films with an ending or moved ions that keep their phase. The largest gain was 0.09 J/m², or 8% of their mean surface energy. The records give the forms so found, but a film with no such start may have missed as much."], "members": [{"member": "HfO2", "r²SCAN+rVV10": -0.96, "r²SCAN": -1.069, "PBEsol": -0.984, "LDA": -1.208, "one-shot HSE06": -0.957}, {"member": "ZrO2", "r²SCAN+rVV10": -0.971, "r²SCAN": -1.07, "PBEsol": -0.984, "LDA": -1.19, "one-shot HSE06": -0.968}, {"member": "Hf0.5Zr0.5O2", "r²SCAN+rVV10": -0.967, "r²SCAN": -1.071, "PBEsol": -0.984, "LDA": -1.2, "one-shot HSE06": -0.965}], "agreement": {"margin": 0.02, "all methods": {"on_each_member's_sign": {"agree": 3, "disagree": 0}, "on_each_pair's_order": {"agree": 0, "disagree": 0, "too_close_to_tell": 3}}, "r²SCAN against r²SCAN+rVV10": {"on_each_member's_sign": {"agree": 3, "disagree": 0}, "on_each_pair's_order": {"agree": 0, "disagree": 0, "too_close_to_tell": 3}, "mean_difference": -0.104, "mean_absolute_difference_as_percent_of_the_mean_size": 10.8, "mean_absolute_difference_in_changes_between_members_as_percent_of_their_mean_size": null}, "PBEsol against r²SCAN+rVV10": {"on_each_member's_sign": {"agree": 3, "disagree": 0}, "on_each_pair's_order": {"agree": 0, "disagree": 0, "too_close_to_tell": 3}, "mean_difference": -0.018, "mean_absolute_difference_as_percent_of_the_mean_size": 1.9, "mean_absolute_difference_in_changes_between_members_as_percent_of_their_mean_size": null}, "LDA against r²SCAN+rVV10": {"on_each_member's_sign": {"agree": 3, "disagree": 0}, "on_each_pair's_order": {"agree": 0, "disagree": 0, "too_close_to_tell": 3}, "mean_difference": -0.233, "mean_absolute_difference_as_percent_of_the_mean_size": 24.2, "mean_absolute_difference_in_changes_between_members_as_percent_of_their_mean_size": null}, "one-shot HSE06 against r²SCAN+rVV10": {"on_each_member's_sign": {"agree": 3, "disagree": 0}, "on_each_pair's_order": {"agree": 0, "disagree": 0, "too_close_to_tell": 3}, "mean_difference": 0.00267, "mean_absolute_difference_as_percent_of_the_mean_size": 0.3, "mean_absolute_difference_in_changes_between_members_as_percent_of_their_mean_size": null}}}, {"quantity": "the film's energy over the compound's usual crystal, against free HF at 0 K, in meV per cation", "methods_and_checks": ["Single points, in VASP unless another code is named, on r²SCAN+rVV10 structures that the learned potential PET-MAD searched, at 0 K with static nuclei. One-shot HSE06 is HSE06's energy and levels on r²SCAN+rVV10's orbitals, without self-consistency. It hasn't been checked against measurements. A search with twice the effort, from another seed, found a lower form, by over 0.02 J/m², in 3 of 34 films with an ending or moved ions that keep their phase. The largest gain was 0.09 J/m², or 8% of their mean surface energy. The records give the forms so found, but a film with no such start may have missed as much."], "members": [{"member": "HfO2", "r²SCAN+rVV10": -228.5, "r²SCAN": -242.6, "PBEsol": -220.1, "LDA": -295.2, "one-shot HSE06": -200.5}, {"member": "ZrO2", "r²SCAN+rVV10": -246.7, "r²SCAN": -260.3, "PBEsol": -233.2, "LDA": -305.1, "one-shot HSE06": -218.3}, {"member": "Hf0.5Zr0.5O2", "r²SCAN+rVV10": -238.3, "r²SCAN": -252.2, "PBEsol": -226.7, "LDA": -300.7, "one-shot HSE06": -210.3}], "agreement": {"margin": 3.0, "all methods": {"on_each_member's_sign": {"agree": 3, "disagree": 0}, "on_each_pair's_order": {"agree": 3, "disagree": 0}}, "r²SCAN against r²SCAN+rVV10": {"on_each_member's_sign": {"agree": 3, "disagree": 0}, "on_each_pair's_order": {"agree": 3, "disagree": 0}, "mean_difference": -13.9, "mean_absolute_difference_as_percent_of_the_mean_size": 5.8, "mean_absolute_difference_in_changes_between_members_as_percent_of_their_mean_size": 2.7}, "PBEsol against r²SCAN+rVV10": {"on_each_member's_sign": {"agree": 3, "disagree": 0}, "on_each_pair's_order": {"agree": 3, "disagree": 0}, "mean_difference": 11.2, "mean_absolute_difference_as_percent_of_the_mean_size": 4.7, "mean_absolute_difference_in_changes_between_members_as_percent_of_their_mean_size": 28.0}, "LDA against r²SCAN+rVV10": {"on_each_member's_sign": {"agree": 3, "disagree": 0}, "on_each_pair's_order": {"agree": 3, "disagree": 0}, "mean_difference": -62.5, "mean_absolute_difference_as_percent_of_the_mean_size": 26.3, "mean_absolute_difference_in_changes_between_members_as_percent_of_their_mean_size": 45.6}, "one-shot HSE06 against r²SCAN+rVV10": {"on_each_member's_sign": {"agree": 3, "disagree": 0}, "on_each_pair's_order": {"agree": 3, "disagree": 0}, "mean_difference": 28.1, "mean_absolute_difference_as_percent_of_the_mean_size": 11.8, "mean_absolute_difference_in_changes_between_members_as_percent_of_their_mean_size": 2.2}}}, {"quantity": "the film's gap, in eV", "methods_and_checks": ["Single points, in VASP unless another code is named, on r²SCAN+rVV10 structures that the learned potential PET-MAD searched, at 0 K with static nuclei. One-shot HSE06 is HSE06's energy and levels on r²SCAN+rVV10's orbitals, without self-consistency. The crystals' ionisation energies in HSE06, one-shot or self-consistent, against 9 from photoemission on oxides and GaN: 7% off on average (our mark is 10%), and 3 are too large in size; the changes between them are 71% off (mark 50%), and 24 of 27 go the right way. This missed our marks. A search with twice the effort, from another seed, found a lower form, by over 0.02 J/m², in 3 of 34 films with an ending or moved ions that keep their phase. The largest gain was 0.09 J/m², or 8% of their mean surface energy. The records give the forms so found, but a film with no such start may have missed as much. With hydrogen on the faces, the levels depend on which of several nearly tied arrangements is lowest. In 33 of our first 94 watered films with several forms, those within 0.1 eV of each other differed by over 0.5 eV in the vacuum's step, and by up to 1.9 eV, or 30% of an ionisation energy. One-shot gaps are wider than self-consistent ones by 10% in TiO2, 32% in CeO2, and within 5% of them in our other compounds that had both."], "members": [{"member": "HfO2", "r²SCAN+rVV10": 5.06, "one-shot HSE06": 6.32}, {"member": "ZrO2", "r²SCAN+rVV10": 4.53, "one-shot HSE06": 5.75}, {"member": "Hf0.5Zr0.5O2", "r²SCAN+rVV10": 4.71, "one-shot HSE06": 5.94}], "agreement": {"margin": 0.05, "one-shot HSE06 against r²SCAN+rVV10": {"on_each_member's_sign": {"agree": 3, "disagree": 0}, "on_each_pair's_order": {"agree": 3, "disagree": 0}, "mean_difference": 1.24, "mean_absolute_difference_as_percent_of_the_mean_size": 25.9, "mean_absolute_difference_in_changes_between_members_as_percent_of_their_mean_size": 7.5}}}, {"quantity": "the crystal's ionisation energy through the film's faces, as their mean, in eV", "methods_and_checks": ["Single points, in VASP unless another code is named, on r²SCAN+rVV10 structures that the learned potential PET-MAD searched, at 0 K with static nuclei. One-shot HSE06 is HSE06's energy and levels on r²SCAN+rVV10's orbitals, without self-consistency. The crystals' ionisation energies in HSE06, one-shot or self-consistent, against 9 from photoemission on oxides and GaN: 7% off on average (our mark is 10%), and 3 are too large in size; the changes between them are 71% off (mark 50%), and 24 of 27 go the right way. This missed our marks. A search with twice the effort, from another seed, found a lower form, by over 0.02 J/m², in 3 of 34 films with an ending or moved ions that keep their phase. The largest gain was 0.09 J/m², or 8% of their mean surface energy. The records give the forms so found, but a film with no such start may have missed as much. With hydrogen on the faces, the levels depend on which of several nearly tied arrangements is lowest. In 33 of our first 94 watered films with several forms, those within 0.1 eV of each other differed by over 0.5 eV in the vacuum's step, and by up to 1.9 eV, or 30% of an ionisation energy. One-shot gaps are wider than self-consistent ones by 10% in TiO2, 32% in CeO2, and within 5% of them in our other compounds that had both."], "members": [{"member": "HfO2", "r²SCAN+rVV10": 7.9, "one-shot HSE06": 8.65}, {"member": "ZrO2", "r²SCAN+rVV10": 7.87, "one-shot HSE06": 8.61}, {"member": "Hf0.5Zr0.5O2", "r²SCAN+rVV10": 7.91, "one-shot HSE06": 8.66}], "agreement": {"margin": 0.05, "one-shot HSE06 against r²SCAN+rVV10": {"on_each_member's_sign": {"agree": 3, "disagree": 0}, "on_each_pair's_order": {"agree": 0, "disagree": 0, "too_close_to_tell": 3}, "mean_difference": 0.747, "mean_absolute_difference_as_percent_of_the_mean_size": 9.5, "mean_absolute_difference_in_changes_between_members_as_percent_of_their_mean_size": null}}}, {"quantity": "the energy of the change from the bare film, against free HF at 0 K, in eV for each (HF taken up)", "methods_and_checks": ["Single points, in VASP unless another code is named, on r²SCAN+rVV10 structures that the learned potential PET-MAD searched, at 0 K with static nuclei. One-shot HSE06 is HSE06's energy and levels on r²SCAN+rVV10's orbitals, without self-consistency. It hasn't been checked against measurements. A search with twice the effort, from another seed, found a lower form, by over 0.02 J/m², in 3 of 34 films with an ending or moved ions that keep their phase. The largest gain was 0.09 J/m², or 8% of their mean surface energy. The records give the forms so found, but a film with no such start may have missed as much."], "members": [{"member": "HfO2", "r²SCAN+rVV10": -2.303, "r²SCAN": -2.195, "PBEsol": -2.024, "LDA": -2.339, "one-shot HSE06": -1.996}, {"member": "ZrO2", "r²SCAN+rVV10": -2.208, "r²SCAN": -2.106, "PBEsol": -1.942, "LDA": -2.252, "one-shot HSE06": -1.933}, {"member": "Hf0.5Zr0.5O2", "r²SCAN+rVV10": -2.244, "r²SCAN": -2.139, "PBEsol": -1.972, "LDA": -2.285, "one-shot HSE06": -1.958}], "agreement": {"margin": 0.03, "all methods": {"on_each_member's_sign": {"agree": 3, "disagree": 0}, "on_each_pair's_order": {"agree": 2, "disagree": 0, "too_close_to_tell": 1}}, "r²SCAN against r²SCAN+rVV10": {"on_each_member's_sign": {"agree": 3, "disagree": 0}, "on_each_pair's_order": {"agree": 3, "disagree": 0}, "mean_difference": 0.105, "mean_absolute_difference_as_percent_of_the_mean_size": 4.7, "mean_absolute_difference_in_changes_between_members_as_percent_of_their_mean_size": 6.3}, "PBEsol against r²SCAN+rVV10": {"on_each_member's_sign": {"agree": 3, "disagree": 0}, "on_each_pair's_order": {"agree": 2, "disagree": 0, "too_close_to_tell": 1}, "mean_difference": 0.272, "mean_absolute_difference_as_percent_of_the_mean_size": 12.1, "mean_absolute_difference_in_changes_between_members_as_percent_of_their_mean_size": 13.7}, "LDA against r²SCAN+rVV10": {"on_each_member's_sign": {"agree": 3, "disagree": 0}, "on_each_pair's_order": {"agree": 3, "disagree": 0}, "mean_difference": -0.0403, "mean_absolute_difference_as_percent_of_the_mean_size": 1.8, "mean_absolute_difference_in_changes_between_members_as_percent_of_their_mean_size": 8.4}, "one-shot HSE06 against r²SCAN+rVV10": {"on_each_member's_sign": {"agree": 3, "disagree": 0}, "on_each_pair's_order": {"agree": 2, "disagree": 0, "too_close_to_tell": 1}, "mean_difference": 0.289, "mean_absolute_difference_as_percent_of_the_mean_size": 12.8, "mean_absolute_difference_in_changes_between_members_as_percent_of_their_mean_size": 33.7}}}, {"quantity": "the mean surface stress, in N/m", "methods_and_checks": ["Single points, in VASP unless another code is named, on r²SCAN+rVV10 structures that the learned potential PET-MAD searched, at 0 K with static nuclei. One-shot HSE06 is HSE06's energy and levels on r²SCAN+rVV10's orbitals, without self-consistency. It hasn't been checked against measurements. A search with twice the effort, from another seed, found a lower form, by over 0.02 J/m², in 3 of 34 films with an ending or moved ions that keep their phase. The largest gain was 0.09 J/m², or 8% of their mean surface energy. The records give the forms so found, but a film with no such start may have missed as much."], "members": [{"member": "HfO2", "r²SCAN+rVV10": -0.35}, {"member": "ZrO2", "r²SCAN+rVV10": -0.13}, {"member": "Hf0.5Zr0.5O2", "r²SCAN+rVV10": -0.31}]}, {"quantity": "the polar shift in the film's middle, as a percentage of the crystal's", "methods_and_checks": ["Single points, in VASP unless another code is named, on r²SCAN+rVV10 structures that the learned potential PET-MAD searched, at 0 K with static nuclei. One-shot HSE06 is HSE06's energy and levels on r²SCAN+rVV10's orbitals, without self-consistency. It hasn't been checked against measurements. A search with twice the effort, from another seed, found a lower form, by over 0.02 J/m², in 3 of 34 films with an ending or moved ions that keep their phase. The largest gain was 0.09 J/m², or 8% of their mean surface energy. The records give the forms so found, but a film with no such start may have missed as much. With hydrogen on the faces, the levels depend on which of several nearly tied arrangements is lowest. In 33 of our first 94 watered films with several forms, those within 0.1 eV of each other differed by over 0.5 eV in the vacuum's step, and by up to 1.9 eV, or 30% of an ionisation energy."], "members": [{"member": "HfO2", "r²SCAN+rVV10": 96.0}, {"member": "ZrO2", "r²SCAN+rVV10": 94.0}, {"member": "Hf0.5Zr0.5O2", "r²SCAN+rVV10": 95.0}]}]}